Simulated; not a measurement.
{"formula": "Li2Cr3WO8", "space_group": "Cc", "property": "electric field gradients and quadrupole couplings", "method": {"name": "r²SCAN+U (U = 1 eV on Cr and 3 eV on W)", "program": "dft", "known_error": "In our tests on 74 crystals, none a known magnet or with a U, 83 quadrupole couplings lay typically 10% from the measured ones, but small ones can be far off, and in four salts with nearly degenerate d orbitals Fe's Mössbauer splittings were mostly 1.6 to 3 times too large."}, "notes": ["The gradients are for atoms at rest. Vzz is the tensor's principal value of largest size. A coupling is the size of eQVzz/h, for the isotope's tabulated quadrupole moment Q (Stone, IAEA, INDC(NDS)-0833, 2021). A site's number counts its element's sites in the structure's order.", "Spin–orbit coupling is left out, which can move the gradients at and beside W. In our tests it moved some heavy elements' by next to nothing, and Bi's in Bi₂Se₃ by over half.", "We haven't compared a gradient at W with measurement, so the known error doesn't cover it.", "The gradients are those of the magnetic state, whose order, uneven filling of the orbitals or slight distortion can give a site a gradient or an asymmetry that the structure's symmetry forbids. Where it makes a site's atoms differ, the largest is given. An NQR line leaves out the hyperfine field of that order, which would split it.", "The remaining notes are on the crystal's structure and ground state.", "The gap in r²SCAN+U may be too narrow, but a U on Mo or W can also open a gap in a crystal that is really a metal.", "The magnetic orders were compared without spin–orbit coupling, which is strong on W, and can change which is lowest.", "r²SCAN+U can choose the wrong magnetic order, or give one to a crystal that really has none.", "With a U, an order of the d orbitals can distort a crystal far more than it really does."], "caution": "Some of these results are doubtful; see the notes after them.", "structure": {"cell": {"a": 5.82, "b": 10.148, "c": 9.522, "beta": 90.56}, "sites": [["Li", "4a", 0, 0.0016, 0], ["Li", "4a", 0.0001, 0.3335, 0.4107], ["Cr", "4a", 0.0042, 0.1702, 0.7216], ["Cr", "4a", 0.2466, 0.4146, 0.7221], ["Cr", "4a", 0.2558, 0.0835, 0.2205], ["W", "4a", 0.0007, 0.3342, 0.9954], ["O", "4a", 0.0009, 0.4822, 0.8497], ["O", "4a", 0.0016, 0.0013, 0.8162], ["O", "4a", 0.2237, 0.2611, 0.8478], ["O", "4a", 0.2435, 0.413, 0.101], ["O", "4a", 0.2458, 0.084, 0.6029], ["O", "4a", 0.2832, 0.2382, 0.3531], ["O", "4a", 0.4978, 0.3344, 0.6032], ["O", "4a", 0.4998, 0.1669, 0.1137]], "relaxed_in": "r²SCAN+U (U = 1 eV on Cr and 3 eV on W)", "starting_structure": "a calculated one from the Materials Project"}, "values": {"sites": {"Li1": {"Vzz_1e21_V_per_m2": -0.149, "asymmetry": 0.45, "Vzz_axis": "towards a neighbouring O", "isotope": "7Li", "quadrupole_coupling_size_MHz": 0.144, "highest_NQR_line_MHz": 0.075}, "Li2": {"Vzz_1e21_V_per_m2": 0.031, "asymmetry": 0.72, "Vzz_axis": "towards a neighbouring O", "isotope": "7Li", "quadrupole_coupling_size_MHz": 0.03, "highest_NQR_line_MHz": 0.016}, "Cr1": {"Vzz_1e21_V_per_m2": -5.9, "asymmetry": 0.25, "isotope": "53Cr", "quadrupole_coupling_size_MHz": 21.4, "highest_NQR_line_MHz": 10.8}, "Cr2": {"Vzz_1e21_V_per_m2": -5.86, "asymmetry": 0.49, "isotope": "53Cr", "quadrupole_coupling_size_MHz": 21.3, "highest_NQR_line_MHz": 11.0}, "Cr3": {"Vzz_1e21_V_per_m2": -5.33, "asymmetry": 0.31, "isotope": "53Cr", "quadrupole_coupling_size_MHz": 19.3, "highest_NQR_line_MHz": 9.82}, "W": {"Vzz_1e21_V_per_m2": 14.6, "asymmetry": 0.86}, "O1": {"Vzz_1e21_V_per_m2": -2.58, "asymmetry": 0.55, "isotope": "17O", "quadrupole_coupling_size_MHz": 1.6, "highest_NQR_line_MHz": 0.456}, "O2": {"Vzz_1e21_V_per_m2": -3.19, "asymmetry": 0.12, "isotope": "17O", "quadrupole_coupling_size_MHz": 1.98, "highest_NQR_line_MHz": 0.592}, "O3": {"Vzz_1e21_V_per_m2": -2.7, "asymmetry": 0.49, "isotope": "17O", "quadrupole_coupling_size_MHz": 1.67, "highest_NQR_line_MHz": 0.48}, "O4": {"Vzz_1e21_V_per_m2": -3.1, "asymmetry": 0.46, "isotope": "17O", "quadrupole_coupling_size_MHz": 1.92, "highest_NQR_line_MHz": 0.554}, "O5": {"Vzz_1e21_V_per_m2": -4.32, "asymmetry": 0.82, "isotope": "17O", "quadrupole_coupling_size_MHz": 2.67, "highest_NQR_line_MHz": 0.728}, "O6": {"Vzz_1e21_V_per_m2": -2.01, "asymmetry": 0.15, "isotope": "17O", "quadrupole_coupling_size_MHz": 1.24, "highest_NQR_line_MHz": 0.371}, "O7": {"Vzz_1e21_V_per_m2": -4.53, "asymmetry": 0.76, "isotope": "17O", "quadrupole_coupling_size_MHz": 2.8, "highest_NQR_line_MHz": 0.772}, "O8": {"Vzz_1e21_V_per_m2": -1.43, "asymmetry": 0.31, "isotope": "17O", "quadrupole_coupling_size_MHz": 0.888, "highest_NQR_line_MHz": 0.262}}}, "ground_state": {"method": "r²SCAN+U", "program": "dft", "energy_above_hull_meV_per_atom": 19, "magnetic_order": "ferrimagnetic", "kind_of_order_is_decided_in_this_method": false}, "notes_on_the_results": {"notes": ["Where the asymmetry is near 1, Vzz's sign and axis say little.", "The remaining notes are on the crystal's structure and ground state.", "The crystal's relaxation began in space group P6_3mc with 28 atoms in the primitive cell, and didn't keep that symmetry.", "The lowest calculated mixture of competing phases rests on the fitted energy of W, with which that metal's compounds are usually off by 0.1 eV for each of its atoms, and seldom by over 0.3. Alloys and other metal-rich compounds of W are left out in r²SCAN+U, and one of them might lower the mixture.", "The magnetic order is undecided, since the lowest states are too close to rank with confidence.", "The gap depends on the order: in r²SCAN+U and on the same k-points, another state, with opposed spins and no net moment, has a gap that is 0.30 eV wider.", "The electrons with a U may settle in several states, and this is the lowest that a search found in this cell."]}, "run_times": {"this_property": ["r²SCAN+U single point with electric field gradients (28 atoms, 128 k-points, spin-polarised): 1.8 min on 16 vCPUs (Intel Xeon)."]}}